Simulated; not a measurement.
{"formula": "LaCuO2", "space_group": "R-3m", "property": "the electronic and static permittivities, Born charges and optical vibrations at Γ", "method": {"name": "the dielectric response, starting from the crystal as relaxed in LDA", "program": "our DFT code", "run_in": "LDA", "as_run": ["Our DFT code calculated the response to a field and the vibrations at Γ by perturbation theory in LDA, for the relaxed crystal. The k-mesh may be coarse for the vibrations. It wasn't refined further, since a small error in their forces would change the static permittivity by under 4%."], "by_quantity": ["birefringence: LDA, of the electrons alone, at long wavelengths; in size", "refractive index: LDA, of the electrons alone, at long wavelengths"], "in_general": "Perturbation theory gives the electronic permittivity and, except in most magnets, the Born charges. Where it can't take the ground state's functional, another stands in. Harmonic vibrations give the ions' part. Against measurements, r²SCAN's electronic permittivity was typically 5% off (HSE06's 2%), at worst 31% high or 66% low, and the top frequency 3%. Across 120 crystals, r²SCAN's static permittivity was typically 4% off below 20, and 21% above. Our DFT code gives the electrons' response and force constants. A repeat uses VASP. Our own scripts take slopes where runs give only forces or Berry phases, impose symmetry and sum rules, find the modes, and apply Gonze and Lee's formulas."}, "notes": ["Our DFT code calculated the response to a field and the vibrations at Γ by perturbation theory in LDA, for the relaxed crystal. The k-mesh may be coarse for the vibrations. It wasn't refined further, since a small error in their forces would change the static permittivity by under 4%."], "structure": {"cell": {"a": 3.797, "c": 16.549}, "sites": [["La", "3a", 0, 0, 0], ["Cu", "3b", 0, 0, 0.5], ["O", "6c", 0, 0, 0.3933]], "relaxed_in": "LDA", "starting_structure": "a measured one from the Crystallography Open Database"}, "values": {"electronic_permittivity": 4.96, "static_permittivity": 11.9, "refractive_index": 2.227, "birefringence": 0.105, "lowest_optical_vibration_at_Γ_in_cm⁻¹": 118, "highest_vibration_at_Γ_without_the_longitudinal_shift_in_cm⁻¹": 675, "highest_vibration_at_Γ_with_the_longitudinal_shift_in_cm⁻¹": 723}, "notes_on_the_results": {"notes": ["Electronic permittivity ε∞, with the ions held: 5.11 in the plane of a and b and 4.65 along c, with a mean of 4.96. Well below the gap and above the vibrations, the mean gives a refractive index of 2.227, and the birefringence is 0.105, with the lower index for a field along c.", "Born charges in e, as means over directions: La +4.21 (principal values +3.36, +4.63 and +4.63), Cu +0.19 (principal values −0.36, −0.36 and +1.29), O −2.20.", "Static permittivity, with the ions free and the cell held: 13.4 in the plane of a and b and 8.96 along c, with a mean of 11.9. Of the 6.99 that the ions add to the mean, 3.60 comes from the vibration at 298 cm⁻¹ (kinetic energy 86% O and 10% La), 1.95 from that at 118 cm⁻¹ (69% Cu and 31% La) and 1.09 from that at 196 cm⁻¹ (42% Cu, 41% La and 17% O). The polar vibrations' mean frequency, weighted by what each adds and taken over inverse squares, is 182 cm⁻¹.", "Optical vibrations at Γ, without the longitudinal shift, in cm⁻¹: 118* (×2), 196*, 298* (×2), 314 (×2), 651*, 675. Those marked * are infrared-active. The lowest one's kinetic energy is 69% Cu and 31% La, and the highest one's 100% O. With the field that a long polar wave brings, the highest frequency in any direction is 723 cm⁻¹, and that vibration's kinetic energy is 76% O and 23% Cu."]}, "run_times": {"this_calculation": ["Our DFT code, LDA DFPT Γ-point phonons, permittivity and Born charges with their ground state (4 atoms, 196 k-points, 196-point k-mesh for the density and further k-points of its own for the field's response): 10 s on 4 vCPUs (AMD EPYC)."]}}